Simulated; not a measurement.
{"formula": "CuSn", "space_group": "Cmcm", "property": "plasma frequency and Fermi velocity", "method": {"name": "r²SCAN", "program": "The DFT code and BoltzTraP2 26.3.1", "known_error": "In our tests on 28 metals, its plasma frequencies missed the measured ones by 13% in the median and were mostly too high, most of all in the magnets Fe and FeSn, at 1.7 and 2.6 times the measured."}, "notes": ["BoltzTraP2 interpolated the bands from 469 irreducible k-points. The sums over the Fermi surface are at 300 K, without spin–orbit coupling. The plasma frequency is Drude's, unscreened. All electrons are taken to have one mean free path λ, which isn't calculated. Correlations that make electrons heavier are left out.", "The remaining notes are on the crystal's structure and ground state.", "r²SCAN puts grey tin, the reference for Sn, about 0.1 eV per atom too far below white tin, the metal (against the real difference in Mehl et al., arXiv:2010.07168). So a metal's formation energy can be about 0.1 eV too high for each Sn atom, as our fit to measured intermetallics also finds, with a wide scatter. That changes its energy above the hull only where elemental Sn is a competing phase."], "caution": "The crystal's structure or ground state is in some doubt; see the notes after the results.", "structure": {"cell": {"a": 3.834, "b": 9.292, "c": 4.09}, "sites": [["Cu", "4c", 0, 0.0763, 0.25], ["Sn", "4c", 0, 0.3626, 0.25]], "relaxed_in": "r²SCAN", "starting_structure": "a calculated one from the Alexandria database"}, "values": {"plasma_frequency_eV": 8.24, "rms_fermi_velocity_1e5_m_per_s": 12.5, "resistivity_times_mean_free_path_1e-16_ohm_m2": 9.39, "lowest_plasma_frequency_eV": 7.37, "highest_plasma_frequency_eV": 8.99, "resistivity_times_mean_free_path_along_best_axis_1e-16_ohm_m2": 8.0, "resistivity_times_mean_free_path_along_worst_axis_1e-16_ohm_m2": 11.6}, "ground_state": {"method": "r²SCAN", "program": "dft", "energy_above_hull_meV_per_atom": 97, "magnetic_order": "none"}, "notes_on_the_results": {"notes": ["The plasma frequency is 8.99 eV along a, 8.28 along c and 7.37 along b, with a root mean square of 8.24. On their own k-mesh, these sums have 0.30 states per eV and atom at the Fermi level.", "The resistivity times λ is 8.00 × 10⁻¹⁶ Ω m² along a, 9.25 along c and 11.6 along b, with a harmonic mean of 9.39.", "The remaining notes are on the crystal's structure and ground state.", "Another structure of this formula, one from the Materials Project in space group P6_3/mmc, lies 85 meV per atom below the crystal."]}, "run_times": {"this_property": ["r²SCAN single point with band energies, 3 runs (4 atoms, 600 k-points): from 14 s (bands at 192 k-points) to 21 s (bands at 320 k-points) on 4 vCPUs (Intel Xeon), summing to 55 s.", "BoltzTraP2, band interpolation and Boltzmann transport, 2 runs (4 atoms, 5 bands): 7 s (469 irreducible k-points) and 8 s (192 irreducible k-points) on 4 vCPUs (AMD EPYC).", "Together these used 4.7 vCPU-minutes."]}}